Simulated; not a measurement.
{"formula": "Cs2ZrGe3O9", "space_group": "P6_3/m", "property": "electric field gradients and quadrupole couplings", "method": {"name": "r²SCAN", "program": "dft", "known_error": "In our tests on 74 crystals, 83 quadrupole couplings of various elements lay typically 10% from the measured ones, and within 25% four times in five, though small ones can be far off."}, "notes": ["The gradients are for atoms at rest. Vzz is the tensor's principal value of largest size. A coupling is the size of eQVzz/h, for the isotope's tabulated quadrupole moment Q (Stone, IAEA, INDC(NDS)-0833, 2021). A site's number counts its element's sites in the structure's order.", "The remaining notes are on the crystal's structure and ground state.", "The gap in r²SCAN is typically 20 to 30% too narrow, by our tests."], "caution": "Some of these results are doubtful; see the notes after them.", "values": {"sites": {"Cs": {"Vzz_1e21_V_per_m2": 10.6, "asymmetry": 0.0, "isotope": "133Cs", "quadrupole_coupling_size_MHz": 0.883, "highest_NQR_line_MHz": 0.189}, "Zr": {"Vzz_1e21_V_per_m2": -2.95, "asymmetry": 0.0, "isotope": "91Zr", "quadrupole_coupling_size_MHz": 12.6, "highest_NQR_line_MHz": 3.77}, "Ge": {"Vzz_1e21_V_per_m2": -8.53, "asymmetry": 0.98, "isotope": "73Ge", "quadrupole_coupling_size_MHz": 40.4, "highest_NQR_line_MHz": 6.18}, "O1": {"Vzz_1e21_V_per_m2": 11.1, "asymmetry": 0.58, "Vzz_axis": "at right angles to c", "isotope": "17O", "quadrupole_coupling_size_MHz": 6.89, "highest_NQR_line_MHz": 1.95}, "O2": {"Vzz_1e21_V_per_m2": 9.67, "asymmetry": 0.02, "Vzz_axis": "towards a neighbouring Ge", "isotope": "17O", "quadrupole_coupling_size_MHz": 5.99, "highest_NQR_line_MHz": 1.8}}}, "structure": {"cell": {"a": 7.378, "c": 10.713}, "sites": [["Cs", "4f", "1/3", "2/3", 0.0591], ["Zr", "2b", 0, 0, 0], ["Ge", "6h", 0.3786, 0.1393, 0.25], ["O", "6h", 0.4932, 0.4154, 0.25], ["O", "12i", 0.0364, 0.7882, 0.612]], "relaxed_in": "r²SCAN", "starting_structure": "a guess, made by putting other elements into another crystal's structure, and relaxing or resizing it with learned potentials"}, "ground_state": {"method": "r²SCAN", "program": "dft", "energy_above_hull_meV_per_atom": 0, "magnetic_order": "none"}, "notes_on_the_results": {"notes": ["By Löwdin's projections, O1's p orbital along the axis of Vzz holds 1.50 electrons, and the two across it 1.78 each on average; O2's p orbital along the axis of Vzz holds 1.53 electrons, and the two across it 1.76 each on average. These counts move charge from anions to cations, so they compare only between sites with like neighbours, and to about 0.03 electron. In our tests such counts followed large changes of a gradient, but not always those of about 10%.", "Where the asymmetry is near 1, Vzz's sign and axis say little."]}, "run_times": {"this_property": ["r²SCAN single point with electric field gradients (30 atoms, 100 k-points): 9 s on 16 vCPUs (Intel Xeon).", "r²SCAN single point (30 atoms, 100 k-points): 15 s on 16 vCPUs (Intel Xeon).", "Together these used 6.4 vCPU-minutes."]}}